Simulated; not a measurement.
{"formula": "NiCo5Te8", "space_group": "F-43m", "property": "band gap", "method": {"name": "HSE06, without phonons or spin–orbit coupling", "program": "dft", "known_error": "In our tests HSE06 left no gap in two magnets that are measured to have one of about 1 eV or more."}, "notes": ["The calculation keeps the crystal's symmetry, so it could miss a gap that needs orbitals or charges to order, or atoms to pair.", "The remaining notes are on the crystal's structure and ground state.", "r²SCAN can give a metal moments that are too large, or that the real one lacks, and can choose the wrong order.", "r²SCAN puts the magnetic metals Cr, Fe and Co too low in energy beside many of their compounds, so this crystal's energy above the hull may be too high."], "structure": {"cell": {"a": 10.603}, "sites": [["Ni", "4a", 0, 0, 0], ["Co", "4c", 0.25, 0.25, 0.25], ["Co", "16e", 0.6256, 0.6256, 0.6256], ["Te", "16e", 0.385, 0.385, 0.385], ["Te", "16e", 0.8658, 0.8658, 0.8658]], "relaxed_in": "r²SCAN", "starting_structure": "a guess, made by putting other elements into another crystal's structure, and relaxing or resizing it with learned potentials"}, "values": {"band_gap_eV": 0.0}, "ground_state": {"method": "r²SCAN", "program": "dft", "energy_above_hull_meV_per_atom": 34, "band_gap_eV": 0.0, "band_gap_with_spin_orbit_eV": 0.0, "magnetic_order": "ferromagnetic"}, "notes_on_the_results": {"notes": ["It isn't counted as a half-metal in HSE06: the minority spin has a gap of 0.89 eV, but the Fermi level lies at or beyond its lower edge."]}, "run_times": {"this_property": ["HSE06 single point with band energies (14 atoms, 4×4×4 k-mesh, bands at 3 k-points, spin-polarised): 2.4 min on 16 vCPUs (AMD EPYC).", "HSE06 single point with band energies (14 atoms, 4×4×4 k-mesh, bands at 3 k-points, spin-polarised): 98 s on 32 vCPUs (AMD EPYC).", "PBEsol+U single point, 6 runs (14 atoms, 2×2×2 k-mesh, spin-polarised): 8 to 17 s each on 4 vCPUs (AMD EPYC), summing to 83 s.", "PBEsol+U search for the lowest filling of the orbitals (14 atoms, 2×2×2 k-mesh, spin-polarised, light settings): 96 s on 4 vCPUs (AMD EPYC).", "Together these used 1.7 vCPU-hours."]}}